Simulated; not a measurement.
{"formula": "WFe6Al5", "space_group": "Cmmm", "property": "magnetic ground state among collinear orders", "method": {"name": "r²SCAN", "program": "dft", "known_error": "On metals of V to Ni other than oxides and halides in our tests, it told rightly whether a magnet has a net moment or is an antiferromagnet in 82 of 96, made strong magnets' net moments 14% too large on average, and gave moments to 13 of 22 that have no magnetic order. Its competing phases and elements may have used any of our builds. Put on one zero, their energies agreed within 0.13 meV per atom in nine of ten, but about one magnetic run in fifty ended in another state."}, "notes": ["The moments are spins alone, and a site's is that within a sphere whose radius is about 0.4 of its atom's shortest bond.", "A label such as Fe1 counts that element's sites, in the structure's order.", "The values with spin–orbit coupling rest on a further run, with no atom moved and the spins started along c. All the others leave it out.", "r²SCAN puts the magnetic metals Cr, Fe and Co too low in energy beside many of their compounds, so one that has been made can seem unstable, most of all where that element is among its competing phases.", "Plain r²SCAN's moments in the antiferromagnetic metals that we tested were about right where the measured ones are large, but 1 to 2 μB too high where those are about 2 μB or less. Plain r²SCAN also gives moments, small or large, to many metals that have no magnetic order."], "caution": "Some of these results are doubtful; see the notes after them.", "values": {"magnetic_order": "antiferromagnetic", "kind_of_order_is_decided_in_this_method": true, "net_moment_μB_per_formula_unit": 0.0, "site_moments_μB": {"Fe1": [0.75, -0.75], "Fe2": [1.84, -1.84]}, "with_spin_orbit": {"sizes_of_spin_moments_μB": {"Fe": {"from": 0.75, "to": 1.85}}}, "without_it_on_the_same_k_points": {"sizes_of_spin_moments_μB": {"Fe": {"from": 0.75, "to": 1.86}}}, "list_of_orders": [{"order": "the ground state's order (spins opposed in none of the Fe2–Fe2 pairs at 2.82 Å, all of the Fe1–Fe1 pairs at 2.84 Å, 2/3 of the Fe2–Fe2 pairs at 2.91 Å and half of the Fe1–Fe2 pairs at 2.92 Å)", "energy_meV_per_magnetic_atom": -56}, {"order": "spins opposed in none of the Fe2–Fe2 pairs at 2.82 Å and 2/3 at 2.91 Å (1.8 μB on only 2/3 of the Fe)", "energy_meV_per_magnetic_atom": -54}, {"order": "spins opposed in none of the Fe2–Fe2 pairs at 2.82 Å, none of the Fe1–Fe1 pairs at 2.84 Å, 2/3 of the Fe2–Fe2 pairs at 2.91 Å and all of the Fe1–Fe2 pairs at 2.92 Å", "energy_meV_per_magnetic_atom": -38}, {"order": "spins opposed in all of the Fe2–Fe2 pairs at 2.82 Å, all of the Fe1–Fe1 pairs at 2.84 Å, 1/3 of the Fe2–Fe2 pairs at 2.91 Å and none of the Fe1–Fe2 pairs at 2.92 Å (1.6 to 1.9 μB on Fe)", "energy_meV_per_magnetic_atom": -29}, {"order": "spins opposed in none of the Fe2–Fe2 pairs at 2.82 Å, none of the Fe1–Fe1 pairs at 2.84 Å, none of the Fe2–Fe2 pairs at 2.91 Å and all of the Fe1–Fe2 pairs at 2.92 Å (0.6 to 0.9 μB on Fe)", "energy_meV_per_magnetic_atom": 0}]}, "structure": {"cell": {"a": 4.152, "b": 12.301, "c": 5.725}, "sites": [["W", "2a", 0, 0, 0], ["Fe", "4l", 0, 0.5, 0.2477], ["Fe", "8n", 0, 0.1668, 0.2536], ["Al", "2d", 0, 0, 0.5], ["Al", "4i", 0, 0.3344, 0], ["Al", "4j", 0, 0.3372, 0.5]], "relaxed_in": "r²SCAN", "starting_structure": "a calculated one from the Alexandria database"}, "ground_state": {"method": "r²SCAN", "program": "dft", "energy_above_hull_meV_per_atom": 75}, "notes_on_the_results": {"notes": ["By their coarse meshes of k-points, the list's energies can be several meV off.", "Spins are opposed in all of the Fe1–Fe1 pairs at 2.84 Å and in all at 2.89 Å.", "This is the lowest state found from 45 collinear starts. The list's distances and energies, per Fe, are from rougher runs with fewer k-points, on one structure close to the final one. With the two compared states relaxed and with the full k-points, this state lies 40 meV per Fe below the state that parallel spins led to. Some spins of a parallel start turned over by themselves, so there is no relaxed parallel state to compare with. The list leaves out further states, from −14.0 up."]}}